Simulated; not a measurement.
{"formula": "Bi2O3", "space_group": "P31c", "property": "elastic stiffness", "method": {"name": "r²SCAN, from the stresses under strains of about 1% with the atoms relaxed, at 0 K", "program": "dft", "known_error": "In our tests of r²SCAN on semiconductors and insulators without moments, the bulk modulus was typically 6% from the measured one (167 crystals), and the shear modulus 4%, mostly too high (57)."}, "notes": ["The constants are the independent ones, in Voigt's notation, with x along a and y in the plane of a and b.", "The first three moduli are a polycrystal's, as Hill's means of Reuss's and Voigt's bounds, and they give the sound speeds and the Debye temperature. The hydrostatic bulk modulus is a single crystal's, in the limit of zero pressure. The minimum conductivity is Cahill's estimate of what vibrations alone would carry in the same solid fully disordered, at high temperature, and isn't the crystal's.", "An elastically stable crystal can still have unstable vibrations.", "The values leave out spin–orbit coupling.", "The remaining notes are on the crystal's structure and ground state.", "With spin–orbit coupling a gap in r²SCAN is usually too narrow, so it needn't be nearer the real one than the gap without."], "values": {"bulk_modulus_GPa": 41.5, "shear_modulus_GPa": 32.8, "young_modulus_GPa": 77.9, "poisson_ratio": 0.19, "elastically_stable": true, "elastic_constants_GPa": {"C11": 89.6, "C12": 28.2, "C13": 8.8, "C33": 103, "C44": 28.9, "C15": 2.3}, "density_g_per_cm3": 9.64, "hydrostatic_bulk_modulus_GPa": 41.5, "bulk_modulus_bounds_GPa": [41.5, 41.5], "shear_modulus_bounds_GPa": [32.1, 33.5], "universal_anisotropy_index": 0.22, "bulk_over_shear_modulus": 1.27, "young_moduli_along_x_y_z_GPa": [80.1, 80.1, 102], "linear_compressibilities_along_x_y_z_per_TPa": [7.87, 7.87, 8.33], "longitudinal_sound_speed_km_per_s": 2.97, "transverse_sound_speed_km_per_s": 1.84, "mean_sound_speed_km_per_s": 2.03, "debye_temperature_K": 240, "minimum_lattice_thermal_conductivity_W_per_m_K": 0.58}, "measured": ["Measured on Bi2O3 (α, P21/c): Debye temperature 316 K.", "Measured on Bi2O3 (β (tetragonal)): Young's modulus 90 GPa (490 nm film on fused quartz, (021) oriented, nanoindentation).", "Measured: bulk modulus 32.8 GPa (equation of state from high-pressure diffraction).", "Measured on Bi2O3 (α, P21/c): density 9.4 g/cm³ (X-ray density).", "Measured on Bi2O3 (bismite, P21/c): density 9200 kg/m³, or 9.2 g/cm³ (298 K).", "Measured on Bi2O3 (bismite, P21/c): density 9200 kg/m³ (298 K)."], "structure": {"cell": {"a": 7.803, "c": 6.087}, "sites": [["Bi", "2b", "1/3", "2/3", 0], ["Bi", "6c", 0.1435, 0.3413, 0.4979], ["O", "6c", 0.0807, 0.4922, 0.8005], ["O", "6c", 0.116, 0.867, 0.1173]], "relaxed_in": "r²SCAN", "starting_structure": "a calculated one from the Materials Project"}, "ground_state": {"method": "r²SCAN", "program": "dft", "energy_above_hull_meV_per_atom": 35, "magnetic_order": "none"}, "notes_on_the_results": {"notes": ["The remaining notes are on the crystal's structure and ground state.", "The crystal lies 35 meV per atom above another structure of this formula, a measured one (COD 1526458) in space group P2_1/c.", "Without spin–orbit coupling, a wide gap in r²SCAN of an oxide of Bi is typically within about 10% of the measured edge of absorption."]}, "run_times": {"this_property": ["r²SCAN relaxation in a fixed cell for the elastic constants, 5 runs (20 atoms, 80 k-points): from 12 s (4 steps) to 40 s (7 steps) on 16 vCPUs, summing to 2.7 min."]}}